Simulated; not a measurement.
{"formula": "Zr6TiZn5", "space_group": "Cmmm", "property": "magnetic ground state among collinear orders", "method": {"name": "r²SCAN", "program": "dft", "known_error": "On metals with no moment on V to Ni or in an f shell in our tests, it told rightly whether a magnet has a net moment or is an antiferromagnet in 4 of 7, gave moments to 7 of 18 that have no magnetic order, and made weak magnets' moments several times too large. Its competing phases and elements may have used any of our builds. Put on one zero, their energies agreed within 0.13 meV per atom in nine of ten, but about one magnetic run in fifty ended in another state."}, "notes": ["The moments are spins alone, and a site's is that within a sphere whose radius is about 0.4 of its atom's shortest bond.", "A label such as Zr1 counts that element's sites, in the structure's order.", "r²SCAN can give a metal moments that are too large, or that the real one lacks, and can choose the wrong order."], "caution": "Some of these results are doubtful; see the notes after them.", "values": {"magnetic_order": "antiferromagnetic", "kind_of_order_is_decided_in_this_method": true, "net_moment_μB_per_formula_unit": 0.0, "site_moments_μB": {"Zr1": [0.1, -0.1], "Zr2": [0.07, -0.07], "Ti": [1.54, -1.54]}, "list_of_orders": [{"order": "the ground state's order (spins opposed in none of the Ti–Ti pairs at 4.73 Å, all at 6.70 Å and all at 7.50 Å)", "energy_meV_per_magnetic_atom": -10.2}, {"order": "spins opposed in none of the Ti–Ti pairs at 4.73 Å, none at 6.70 Å and all at 7.50 Å", "energy_meV_per_magnetic_atom": -3.7}, {"order": "spins opposed in none of the Ti–Ti pairs at 4.73 Å, all at 6.70 Å and none at 7.50 Å", "energy_meV_per_magnetic_atom": -1.0}, {"order": "parallel spins", "energy_meV_per_magnetic_atom": 0}, {"order": "spins opposed in all of the Ti–Ti pairs at 4.73 Å, all at 6.70 Å and half at 7.50 Å", "energy_meV_per_magnetic_atom": 28}]}, "structure": {"cell": {"a": 4.732, "b": 14.204, "c": 6.719}, "sites": [["Zr", "4k", 0, 0, 0.2574], ["Zr", "8n", 0, 0.3304, 0.2497], ["Ti", "2b", 0.5, 0, 0], ["Zn", "2c", 0.5, 0, 0.5], ["Zn", "4i", 0, 0.1585, 0], ["Zn", "4j", 0, 0.1665, 0.5]], "relaxed_in": "r²SCAN", "starting_structure": "a calculated one from the Alexandria database"}, "ground_state": {"method": "r²SCAN", "program": "dft", "energy_above_hull_meV_per_atom": 21}, "notes_on_the_results": {"notes": ["By their coarse meshes of k-points, the list's energies can be several meV off.", "Spins are parallel out to 4.73 Å, and opposed in all of the Ti–Ti pairs at 6.72 Å and in all at 7.49 Å.", "This is the lowest state found from seven collinear starts. The list's distances and energies, per Ti, are from rougher runs with fewer k-points, on the structure relaxed from parallel spins. With the two compared states relaxed and with the full k-points, this state lies 10.6 meV per Ti below parallel spins. The list leaves out further states, from +30 up."]}}